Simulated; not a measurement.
{"formula": "Na2NpPuCl8", "space_group": "P2/m", "property": "orbital make-up of the electronic states", "method": {"name": "r²SCAN+U (U = 1 eV on Np and 1 eV on Pu), with Löwdin's projections of the states", "program": "dft", "known_error": "We haven't tested it with a U on an f shell, and without a U another choice of orbitals often changes a share by 10 to 60% of itself, and typically moves a centre by 0.1 eV, or by 0.3 for an early metal's d and 0.7 for a metal's p."}, "notes": ["The DFT code projects the states on free atoms' orbitals, made orthogonal by Löwdin's method, and our own script averages over energy, so counts and shares are approximate.", "A shell's centre is the mean energy of the middle 80% of its filled states, over all its element's atoms, and its marks are the means around their 10% and 90% points. Its count includes its share of the bonds, so a formally empty shell has one too.", "The U lowers the filled states of the shell that it acts on and raises the empty ones, so these figures depend on its size.", "In reality the 5f states of Np and Pu are much changed by spin–orbit coupling and by correlation, which are left out, so their figures are only a rough guide.", "The shares of the highest filled and the lowest empty state are means over any states that are degenerate with them. Those within 0.3 eV can differ, since a flatter band nearby can outweigh that state.", "The rest of the states lies in shells that aren't named, such as most elements' outer s, or in no orbital, as between the atoms. Most metals' empty p shells aren't projected on, so their neighbours' counts and shares take in part of that weight.", "The d shells of Np and Pu are wide enough to take in part of the neighbours' states, so their weight in the filled states can be too high.", "The remaining notes are on the crystal's structure and ground state.", "The ground state's moments on neptunium and plutonium are the spins alone, without the orbital moments that spin–orbit coupling brings. The real moments on neptunium and plutonium, and their order, may be quite different, or they may vanish.", "r²SCAN+U can choose the wrong magnetic order, or give one to a crystal that really has none."], "caution": "The crystal's structure or ground state is in some doubt; see the notes after the results.", "structure": {"cell": {"a": 6.33, "b": 8.554, "c": 6.513, "beta": 92.01}, "sites": [["Na", "2i", 0, 0.2505, 0], ["Np", "1g", 0.5, 0, 0.5], ["Pu", "1h", 0.5, 0.5, 0.5], ["Cl", "2m", 0.2281, 0, 0.169], ["Cl", "2n", 0.229, 0.5, 0.1747], ["Cl", "4o", 0.2784, 0.251, 0.6616]], "relaxed_in": "r²SCAN+U (U = 1 eV on Np and 1 eV on Pu)", "starting_structure": "a calculated one from the Alexandria database"}, "values": {"filled_shells": {"Np 6d": {"electrons_per_atom": 1.6, "centre_eV": null, "lower_mark_eV": null, "upper_mark_eV": -2.8}, "Np 5f": {"electrons_per_atom": 4.2, "centre_eV": -0.39, "lower_mark_eV": -2.0, "upper_mark_eV": -0.1}, "Pu 6d": {"electrons_per_atom": 1.7, "centre_eV": null, "lower_mark_eV": null, "upper_mark_eV": -2.9}, "Pu 5f": {"electrons_per_atom": 5.2, "centre_eV": -1.06, "lower_mark_eV": -2.7, "upper_mark_eV": -0.6}, "Cl 3p": {"electrons_per_atom": 5.5, "centre_eV": -3.11, "lower_mark_eV": -4.2, "upper_mark_eV": -2.2}}, "shares_within_0.3_eV_of_the_valence_band_top_percent": {"Np 5f": 86, "Cl 3p": 12, "the rest": 1}, "shares_within_0.3_eV_of_the_conduction_band_bottom_percent": {"Pu 5f": 92, "Cl 3p": 6, "the rest": 1}, "shares_of_the_highest_filled_state_percent": {"Np 5f": 82, "Cl 3p": 17, "the rest": 1}, "shares_of_the_lowest_empty_state_percent": {"Pu 5f": 94, "Cl 3p": 4, "Np 5f": 1, "the rest": 1}, "other_spins_edge_below_the_valence_band_top_eV": 0.56, "other_spins_edge_above_the_conduction_band_bottom_eV": 1.29, "top_and_bottom_have_opposite_spins": true}, "ground_state": {"method": "r²SCAN+U", "program": "dft", "energy_above_hull_meV_per_atom": 50, "magnetic_order": "ferrimagnetic", "kind_of_order_is_decided_in_this_method": false}, "notes_on_the_results": {"notes": ["Part of Np 6d lies far down, among the s bands, which pull its lower mark down to −15.4 eV, and can pull its centre too, which comes out at −5.61 eV, so neither is given as a value.", "Part of Pu 6d lies far down, among the s bands, which pull its lower mark down to −15.5 eV, and can pull its centre too, which comes out at −6.14 eV, so neither is given as a value.", "Energies are from the valence-band top, and states are counted down to −12 eV, or −17 for Np 6d, Pu 6d and Cl 3p. A shell may have gaps between its marks, so its centre is a mean and needn't be a level. Weight in a distant band can pull a mark far out, and the centre too.", "The remaining notes are on the crystal's structure and ground state.", "The magnetic order is undecided, since the lowest states are too close to rank with confidence.", "The gap depends on the order: in r²SCAN+U and on the same k-points, another state, with opposed spins and no net moment, has a gap that is 0.07 eV wider.", "The electrons with a U may settle in several states, and this is the lowest that a search found in this cell."]}, "run_times": {"this_property": ["r²SCAN+U single point with density of states (12 atoms, 48 k-points, 567-point k-mesh for the density of states, spin-polarised): 84 s on 16 vCPUs (Intel Xeon)."]}}